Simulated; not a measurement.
{"formula": "HgBr2", "space_group": "Cmc2_1", "property": "relaxed structure and formation energy", "method": {"name": "r²SCAN+rVV10", "program": "dft", "known_error": "On crystals of molecules or chains in our tests, it missed measured formation enthalpies by 0.07 eV per atom and volumes by 3% on average. Its competing phases and elements may have used any of our builds. Put on one zero, their energies agreed within 0.13 meV per atom in nine of ten, but about one magnetic run in fifty ended in another state."}, "notes": ["A learned potential took the relaxation's first steps, and DFT finished it. No distortion of lower symmetry was looked for, except any that an order of spins or orbitals brings, so the crystal may be unstable against one.", "The values with spin–orbit coupling rest on a further run, with no atom moved. All the others leave it out.", "The hull is built from a list of measured and predicted phases of these elements, in the same method. Most of those were relaxed by a learned potential and then loosely by DFT, which in a few left the potential's cell as it was.", "The cohesive energy is relative to free atoms, and not to free molecules.", "A label such as Br1 counts that element's sites, in the structure's order.", "In a crystal of molecules, the gap in r²SCAN+rVV10 was typically 35 to 45% narrower than by G₀W₀ in our tests."], "values": {"formation_energy_eV_per_atom": -0.542, "energy_above_hull_meV_per_atom": 0, "cohesive_energy_eV_per_atom": 1.78, "band_gap_eV": 2.57, "gap_is_direct": false, "least_direct_gap_eV": 2.62, "density_g_per_cm3": 6.33, "volume_Å3_per_atom": 31.51, "magnetic_order": "none", "formation_energy_with_spin_orbit_eV_per_atom": -0.537, "band_gap_with_spin_orbit_eV": 2.52, "least_direct_gap_with_spin_orbit_eV": 2.56, "dimensions_of_bonding": 0, "is_polar": true, "nearest_neighbours_Å": {"Hg–Br": 2.5}, "neighbours": {"Hg": "6 Br (2 at 2.50 and 4 at 3.16 Å, the nearest two 180° apart)", "Br1": "3 Hg (1 at 2.50 and 2 at 3.16 Å)", "Br2": "3 Hg (1 at 2.50 and 2 at 3.16 Å)"}, "lowest_mixture_of_other_formulas": [{"formula": "HgBr3", "space_group": "C2", "share_of_atoms": 0.667, "formation_energy_eV_per_atom": -0.366, "structure_is_from": "OQMD"}, {"formula": "HgBr", "space_group": "I4/mmm", "share_of_atoms": 0.333, "formation_energy_eV_per_atom": -0.492, "structure_is_from": "the Materials Project"}], "energy_above_that_mixture_meV_per_atom": -134}, "measured": ["Measured at an unlisted temperature: a = 4.628 Å, b = 6.802 Å and c = 12.476 Å (Zhurnal Neorganicheskoi Khimii 35, 2476, 1990; COD 1536375). The relaxed volume is 3.7% smaller. In the measured cell, the relaxed fractional coordinates put every atom within 0.09 Å of its measured place. One Hg atom's 2 nearest Br in the measured crystal lie at a mean of 2.44 Å, and in the relaxed one the same atoms lie at a mean of 2.50 Å. Either the calculation or the measurement may be at fault, since published coordinates are often much less sure than the cell.", "The measured enthalpy of formation is −0.585 eV per atom, at 298 K, taken here to be of the form with space group Cmc2_1 (quoted by Kozma et al., Chemija, 2023). Measured enthalpies take bromine and mercury as liquid, and the calculation as solid.", "The measured optical gap is 3.6 eV, from a Tauc plot, at an unstated temperature, by diffuse reflectance, taken here to be of the form with space group Cmc2_1 (Zhang et al., Chemical Science, 2024).", "The measured melting point is 512 K, by differential thermal analysis (Kozma et al., Chemija, 2023).", "A measured enthalpy of formation is usually for about 298 K, and from the elements in their standard states. It includes zero-point motion and the heat that the compound and its elements take up from 0 K, which a calculated formation energy leaves out.", "Measured: band gap 3.3 eV.", "Measured: band gap 3.6 eV (diffuse reflectance).", "Measured: band gap 3.5 eV (end member of Hg(Br,I)2 series).", "Measured: band gap 3.5 eV.", "Measured: cohesive energy 109.1 kcal/mol (298 K).", "Measured: density 6.109 g/cm³ (rhombic, 298 K).", "Measured: density 6.05 g/cm³ (298 K).", "Measured: formation enthalpy -40.8 kcal/mol (single crystal, 298 K).", "Measured: formation enthalpy -169.45 kJ/mol (298 K).", "Measured: formation enthalpy -0.591 eV/atom (298 K).", "Measured: volume 32.73 Å³/atom (diffraction)."], "structure": {"cell": {"a": 4.403, "b": 6.862, "c": 12.515}, "sites": [["Hg", "4a", 0, 0.1616, 0], ["Br", "4a", 0, 0.1119, 0.3683], ["Br", "4a", 0, 0.4355, 0.1316]], "relaxed_in": "r²SCAN+rVV10", "before_relaxation": {"source": "a measured one from the Crystallography Open Database", "space_group": "Cmc2_1", "cell": {"a": 4.628, "b": 6.802, "c": 12.476}, "sites": [["Hg", "4a", 0, 0.1687, 0], ["Br", "4a", 0, 0.0994, 0.3695], ["Br", "4a", 0, 0.4363, 0.1308]]}}, "notes_on_the_results": {"notes": ["Through its 6 Br, Hg shares edges with 6 Hg.", "The strongest bonds, judged by their lengths, form separate HgBr₂ groups, and the shortest contact between those is Hg–Br at 3.16 Å.", "The formation energy is relative to solid Hg and solid Br₂.", "Another structure of this formula, one built by analogy with a form of HgCl₂, in space group Pnma, lies 14 meV per atom above the crystal.", "No moments survive from a start with parallel spins.", "The band gap is indirect, from a point near k = (0, 0.69, 0) to Γ. The least direct gap lies at Γ. Here k is in the reciprocal axes of the conventional cell."]}, "run_times": {"relaxation_and_ground_state": ["r²SCAN+rVV10 single point, 2 runs (6 atoms): 8 s (30 k-points) and 15 s (48 k-points, spin-polarised) on 4 vCPUs (AMD EPYC).", "r²SCAN+rVV10 relaxation, 2 runs (6 atoms): 11 s (50 k-points, 2 steps) and 26 s (48 k-points, 8 steps) on 4 vCPUs (AMD EPYC).", "r²SCAN+rVV10 relaxation (6 atoms, 243 k-points, 2 steps): 7 s on 16 vCPUs (AMD EPYC).", "r²SCAN+rVV10 single point with band energies, 3 runs (6 atoms, 50 k-points): from 8 s (bands at 31 k-points) to 13 s (bands at 79 k-points) on 4 vCPUs (AMD EPYC), summing to 30 s.", "r²SCAN+rVV10+SOC single point with band energies (6 atoms, 30 k-points, bands at 13 k-points): 20 s on 4 vCPUs (AMD EPYC).", "Together these used 9.2 vCPU-minutes."]}}